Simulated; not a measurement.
{"formula": "Mn2FeZnN", "space_group": "P4/mmm", "property": "relaxed structure and formation energy", "method": {"name": "r²SCAN", "program": "dft", "known_error": "On magnetic metals in our tests, it missed measured formation enthalpies by 0.08 eV per atom and volumes by 2% on average. Its competing phases and elements may have used any of our builds. Put on one zero, their energies agreed within 0.13 meV per atom in nine of ten, but about one magnetic run in fifty ended in another state."}, "notes": ["A learned potential took the relaxation's first steps, and DFT finished it. No distortion of lower symmetry was looked for, except any that an order of spins or orbitals brings, so the crystal may be unstable against one.", "The hull is built from a list of measured and predicted phases of these elements, in the same method. Most of those were relaxed by a learned potential and then loosely by DFT, which in a few left the potential's cell as it was.", "In our tests the cohesive energies of 22 transition metals missed by 0.4 eV per atom on average, and a compound carries its elements' errors in proportion.", "The states at the Fermi level are averaged over about 0.1 eV.", "Our list of phases has no other structure of this formula, so none was compared.", "r²SCAN can give a metal moments that are too large, or that the real one lacks, and can choose the wrong order.", "r²SCAN's large moments on Mn made several metals' volumes over 5% too large in our tests.", "r²SCAN puts the magnetic metals Cr, Fe and Co too low in energy beside many of their compounds, so this crystal's energy above the hull may be too high."], "structure": {"cell": {"a": 3.986, "c": 3.727}, "sites": [["Mn", "2e", 0, 0.5, 0.5], ["Fe", "1a", 0, 0, 0], ["Zn", "1c", 0.5, 0.5, 0], ["N", "1b", 0, 0, 0.5]], "relaxed_in": "r²SCAN", "before_relaxation": {"source": "a calculated one, made by putting other elements into a structure from the Materials Project or the Crystallography Open Database and relaxing it with the learned potential PET-OMat", "space_group": "P4/mmm", "cell": {"a": 3.803, "c": 3.768}, "sites": [["Mn", "2e", 0, 0.5, 0.5], ["Fe", "1a", 0, 0, 0], ["Zn", "1c", 0.5, 0.5, 0], ["N", "1b", 0, 0, 0.5]]}}, "values": {"formation_energy_eV_per_atom": -0.282, "energy_above_hull_meV_per_atom": 44, "cohesive_energy_eV_per_atom": 3.76, "band_gap_eV": 0.0, "states_at_fermi_level_per_eV_per_atom": 0.21, "unenhanced_sommerfeld_coefficient_mJ_per_K2_per_mol_of_atoms": 0.49, "density_g_per_cm3": 6.88, "volume_Å3_per_atom": 11.84, "magnetic_order": "antiferromagnetic", "kind_of_order_is_decided_in_this_method": true, "net_moment_μB_per_formula_unit": 0.0, "dimensions_of_bonding": 3, "is_polar": false, "nearest_neighbours_Å": {"Fe–N": 1.86, "Mn–N": 1.99, "Mn–Zn": 2.73}, "neighbours": {"Mn": "2 N at 1.99 Å (180° apart), 4 Fe at 2.73 Å, 4 Zn at 2.73 Å and 4 Mn at 2.82 Å", "Fe": "2 N at 1.86 Å (180° apart), 8 Mn at 2.73 Å and 4 Zn at 2.82 Å", "Zn": "8 Mn at 2.73 Å and 4 Fe at 2.82 Å [cuboctahedron]", "N": "2 Fe at 1.86 Å and 4 Mn at 1.99 Å [NFe₂Mn₄ octahedron]"}, "shortest_distances_of_other_pairs_Å": {"Fe–Fe": 3.73, "Zn–Zn": 3.73}, "lowest_mixture_of_other_formulas": [{"formula": "Mn3N2", "space_group": "I4/mmm", "share_of_atoms": 0.429, "formation_energy_eV_per_atom": -0.585, "structure_is_from": "the Materials Project"}, {"formula": "MnZn3", "space_group": "Pm-3m", "share_of_atoms": 0.229, "formation_energy_eV_per_atom": -0.101, "structure_is_from": "the Materials Project"}, {"formula": "Fe", "share_of_atoms": 0.2}, {"formula": "Mn3ZnN", "space_group": "Pm-3m", "share_of_atoms": 0.143, "formation_energy_eV_per_atom": -0.362, "structure_is_from": "the Materials Project"}], "energy_above_that_mixture_meV_per_atom": 44}, "notes_on_the_results": {"notes": ["The formation energy is relative to antiferromagnetic δ-Mn (lower in r²SCAN than its usual form), ferromagnetic bcc Fe, hcp Zn and N₂ molecules.", "In its magnetic order, a distortion strains the crystal by up to 1.0% and shifts atoms by up to 0.09 Å, which is averaged out in the structure that is given. Before that averaging, Mn has 2 N at 1.98 and 2.01 Å.", "It has no gap, as the valence and conduction bands overlap, by at least 0.33 eV."]}, "run_times": {"relaxation_and_ground_state": ["r²SCAN single point, 22 runs (spin-polarised): from 4 s (5 atoms, 180 k-points) to 33 s (10 atoms, 7×7×7 k-mesh, light settings) on 4 vCPUs, summing to 4.7 min.", "r²SCAN single point, 3 runs (20 atoms, spin-polarised): from 12 s (256 k-points, light settings) to 15 s (432 k-points) on 16 vCPUs (AMD EPYC), summing to 41 s.", "r²SCAN relaxation, 3 runs (spin-polarised): from 11 s (5 atoms, 686 k-points, 7 steps) to 89 s (10 atoms, 320 k-points, 8 steps) on 4 vCPUs, summing to 2.1 min.", "r²SCAN relaxation (20 atoms, 196 k-points, spin-polarised, 6 steps): 5 s on one H100 GPU.", "r²SCAN single point with band energies, 3 runs (20 atoms, 432 k-points, spin-polarised): from 25 s (bands at 30 k-points) to 40 s (bands at 242 k-points) on 16 vCPUs, summing to 1.7 min.", "Together these used 65 vCPU-minutes and 5 s of an H100."]}}